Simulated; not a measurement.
{"series": "Ions by the loss of Cp from MCpBr2, in the gas", "what_changes": "the central atom, M", "about": "These values are gathered from the members' own records, and the series may have further members that aren't given here. A pair of members is compared in the methods that have both. The methods disagree on it if two put it in opposite orders, each by more than any stated margin, and it's otherwise too close to tell if one is within that margin. Signs are counted likewise. A percentage is null where the mean size is within the margin. Agreement between methods doesn't show that they're right.", "quantities": [{"quantity": "the threshold at 0 K of dissociative attachment, with the electron on what is lost, in eV", "methods_and_checks": ["A threshold is the least energy that an electron has to bring for the parts at rest, with no barrier or resonance calculated, and a negative one means that the step gives out energy. Single points in PySCF, in a triple-zeta basis with diffuse functions (quadruple zeta for CCSD(T)), on ωB97X-D3(BJ) structures, with a shared spin–orbit shift and, unless the value is vertical, zero-point energy. A member may never have been made. Each ion has the lowest form that any start reached. Other isomers weren't searched for, and may lie lower. Thresholds of attachment aren't checked against measurements."], "members": [{"member": "e⁻ + TiCpBr2 → TiBr2 + Cp⁻", "ωB97M-V": 2.12, "PBE0-D3(BJ)": 2.25, "r²SCAN-D4": 2.33, "B2GP-PLYP-D3(BJ)": 2.31, "CCSD(T)": 2.47}, {"member": "e⁻ + ZrCpBr2 → ZrBr2 + Cp⁻", "ωB97M-V": 3.03, "PBE0-D3(BJ)": 3.0, "r²SCAN-D4": 2.9, "B2GP-PLYP-D3(BJ)": 3.12, "CCSD(T)": 3.13}, {"member": "e⁻ + HfCpBr2 → HfBr2 + Cp⁻", "note": "In ωB97M-V, HfBr2 is a mixture of spins (⟨S²⟩ is 0.19, against 0.00 for a pure singlet), and no energy is corrected for that.", "ωB97M-V": 2.82, "PBE0-D3(BJ)": 3.0, "r²SCAN-D4": 3.03, "B2GP-PLYP-D3(BJ)": 3.0, "CCSD(T)": 2.89}, {"member": "e⁻ + MoCpBr2 → MoBr2 + Cp⁻", "ωB97M-V": 2.06, "PBE0-D3(BJ)": 2.06, "r²SCAN-D4": 2.02, "B2GP-PLYP-D3(BJ)": 2.19, "CCSD(T)": 2.21}], "agreement": {"margin": 0.05, "all methods": {"on_each_member's_sign": {"agree": 4, "disagree": 0}, "on_each_pair's_order": {"agree": 5, "disagree": 1}}, "PBE0-D3(BJ) against ωB97M-V": {"on_each_member's_sign": {"agree": 4, "disagree": 0}, "on_each_pair's_order": {"agree": 5, "disagree": 0, "too_close_to_tell": 1}, "mean_difference": 0.07, "mean_absolute_difference_as_percent_of_the_mean_size": 3.4, "mean_absolute_difference_in_changes_between_members_as_percent_of_their_mean_size": 21.1}, "r²SCAN-D4 against ωB97M-V": {"on_each_member's_sign": {"agree": 4, "disagree": 0}, "on_each_pair's_order": {"agree": 5, "disagree": 1}, "mean_difference": 0.0625, "mean_absolute_difference_as_percent_of_the_mean_size": 5.9, "mean_absolute_difference_in_changes_between_members_as_percent_of_their_mean_size": 35.2}, "B2GP-PLYP-D3(BJ) against ωB97M-V": {"on_each_member's_sign": {"agree": 4, "disagree": 0}, "on_each_pair's_order": {"agree": 6, "disagree": 0}, "mean_difference": 0.148, "mean_absolute_difference_as_percent_of_the_mean_size": 5.9, "mean_absolute_difference_in_changes_between_members_as_percent_of_their_mean_size": 9.7}, "CCSD(T) against ωB97M-V": {"on_each_member's_sign": {"agree": 4, "disagree": 0}, "on_each_pair's_order": {"agree": 6, "disagree": 0}, "mean_difference": 0.168, "mean_absolute_difference_as_percent_of_the_mean_size": 6.7, "mean_absolute_difference_in_changes_between_members_as_percent_of_their_mean_size": 24.7}}}, {"quantity": "the threshold at 0 K of dissociative ionisation, in eV", "methods_and_checks": ["A threshold is the least energy that an electron has to bring for the parts at rest, with no barrier or resonance calculated, and a negative one means that the step gives out energy. Single points in PySCF, in a triple-zeta basis with diffuse functions (quadruple zeta for CCSD(T)), on ωB97X-D3(BJ) structures, with a shared spin–orbit shift and, unless the value is vertical, zero-point energy. A member may never have been made. Each ion has the lowest form that any start reached. Other isomers weren't searched for, and may lie lower. The check that follows covers only the members that are marked as within it. On 16 measured thresholds of dissociative ionisation (of halomethanes, three hydrides and three carbonyls), ωB97M-V is off by a mean of 0.25 eV (2.1%), which passes the limit of 3% that was set beforehand, as do its trends."], "members": [{"member": "e⁻ + TiCpBr2 → TiBr2⁺ + Cp + 2 e⁻", "ωB97M-V": 12.01, "PBE0-D3(BJ)": 11.95, "r²SCAN-D4": 11.83, "B2GP-PLYP-D3(BJ)": 12.12, "CCSD(T)": 12.28}, {"member": "e⁻ + ZrCpBr2 → ZrBr2⁺ + Cp + 2 e⁻", "ωB97M-V": 11.96, "PBE0-D3(BJ)": 11.85, "r²SCAN-D4": 11.69, "B2GP-PLYP-D3(BJ)": 12.07, "CCSD(T)": 12.11}, {"member": "e⁻ + HfCpBr2 → HfBr2⁺ + Cp + 2 e⁻", "ωB97M-V": 12.17, "PBE0-D3(BJ)": 12.02, "r²SCAN-D4": 11.95, "B2GP-PLYP-D3(BJ)": 12.16, "CCSD(T)": 12.2}, {"member": "e⁻ + MoCpBr2 → MoBr2⁺ + Cp + 2 e⁻", "ωB97M-V": 12.39, "PBE0-D3(BJ)": 12.22, "r²SCAN-D4": 12.01, "B2GP-PLYP-D3(BJ)": 12.34, "CCSD(T)": 12.45}], "agreement": {"margin": 0.05, "all methods": {"on_each_member's_sign": {"agree": 4, "disagree": 0}, "on_each_pair's_order": {"agree": 4, "disagree": 1, "too_close_to_tell": 1}}, "PBE0-D3(BJ) against ωB97M-V": {"on_each_member's_sign": {"agree": 4, "disagree": 0}, "on_each_pair's_order": {"agree": 5, "disagree": 0, "too_close_to_tell": 1}, "mean_difference": -0.123, "mean_absolute_difference_as_percent_of_the_mean_size": 1.0, "mean_absolute_difference_in_changes_between_members_as_percent_of_their_mean_size": 25.5}, "r²SCAN-D4 against ωB97M-V": {"on_each_member's_sign": {"agree": 4, "disagree": 0}, "on_each_pair's_order": {"agree": 5, "disagree": 0, "too_close_to_tell": 1}, "mean_difference": -0.263, "mean_absolute_difference_as_percent_of_the_mean_size": 2.2, "mean_absolute_difference_in_changes_between_members_as_percent_of_their_mean_size": 44.8}, "B2GP-PLYP-D3(BJ) against ωB97M-V": {"on_each_member's_sign": {"agree": 4, "disagree": 0}, "on_each_pair's_order": {"agree": 4, "disagree": 0, "too_close_to_tell": 2}, "mean_difference": 0.04, "mean_absolute_difference_as_percent_of_the_mean_size": 0.6, "mean_absolute_difference_in_changes_between_members_as_percent_of_their_mean_size": 41.4}, "CCSD(T) against ωB97M-V": {"on_each_member's_sign": {"agree": 4, "disagree": 0}, "on_each_pair's_order": {"agree": 4, "disagree": 1, "too_close_to_tell": 1}, "mean_difference": 0.127, "mean_absolute_difference_as_percent_of_the_mean_size": 1.1, "mean_absolute_difference_in_changes_between_members_as_percent_of_their_mean_size": 55.9}}}, {"quantity": "the threshold at 0 K of dissociative attachment, with the electron on what remains, in eV", "methods_and_checks": ["A threshold is the least energy that an electron has to bring for the parts at rest, with no barrier or resonance calculated, and a negative one means that the step gives out energy. Single points in PySCF, in a triple-zeta basis with diffuse functions (quadruple zeta for CCSD(T)), on ωB97X-D3(BJ) structures, with a shared spin–orbit shift and, unless the value is vertical, zero-point energy. A member may never have been made. Each ion has the lowest form that any start reached. Other isomers weren't searched for, and may lie lower. Thresholds of attachment aren't checked against measurements."], "members": [{"member": "e⁻ + TiCpBr2 → TiBr2⁻ + Cp", "note": "The methods disagree on the spin of TiBr2⁻: in CCSD(T) the doublet, at the neutral's structure, is 0.09 eV below the relaxed quartet that is given, in electronic energy. The methods disagree on the spin of TiBr2⁻: the doublet is lower in ωB97M-V, by up to 0.08 eV. The relaxed TiBr2⁻ is taken as the quartet in every method. ωB97M-V is 0.47 eV from CCSD(T) for this value, so the main value is unsure.", "ωB97M-V": 2.5, "PBE0-D3(BJ)": 2.49, "r²SCAN-D4": 2.49, "B2GP-PLYP-D3(BJ)": 2.8, "CCSD(T)": 2.97}, {"member": "e⁻ + ZrCpBr2 → ZrBr2⁻ + Cp", "note": "The methods disagree on the spin of ZrBr2⁻: the quartet is lower in PBE0-D3(BJ) and r²SCAN-D4, by up to 0.22 eV. The relaxed ZrBr2⁻ is taken as the doublet in every method.", "ωB97M-V": 3.17, "PBE0-D3(BJ)": 3.39, "r²SCAN-D4": 3.39, "B2GP-PLYP-D3(BJ)": 3.42, "CCSD(T)": 3.28}, {"member": "e⁻ + HfCpBr2 → HfBr2⁻ + Cp", "ωB97M-V": 3.25, "PBE0-D3(BJ)": 3.38, "r²SCAN-D4": 3.42, "B2GP-PLYP-D3(BJ)": 3.41, "CCSD(T)": 3.25}, {"member": "e⁻ + MoCpBr2 → MoBr2⁻ + Cp", "ωB97M-V": 1.26, "PBE0-D3(BJ)": 1.21, "r²SCAN-D4": 1.17, "B2GP-PLYP-D3(BJ)": 1.46, "CCSD(T)": 1.34}], "agreement": {"margin": 0.05, "all methods": {"on_each_member's_sign": {"agree": 4, "disagree": 0}, "on_each_pair's_order": {"agree": 5, "disagree": 0, "too_close_to_tell": 1}}, "PBE0-D3(BJ) against ωB97M-V": {"on_each_member's_sign": {"agree": 4, "disagree": 0}, "on_each_pair's_order": {"agree": 5, "disagree": 0, "too_close_to_tell": 1}, "mean_difference": 0.0725, "mean_absolute_difference_as_percent_of_the_mean_size": 4.0, "mean_absolute_difference_in_changes_between_members_as_percent_of_their_mean_size": 14.3}, "r²SCAN-D4 against ωB97M-V": {"on_each_member's_sign": {"agree": 4, "disagree": 0}, "on_each_pair's_order": {"agree": 5, "disagree": 0, "too_close_to_tell": 1}, "mean_difference": 0.0725, "mean_absolute_difference_as_percent_of_the_mean_size": 4.8, "mean_absolute_difference_in_changes_between_members_as_percent_of_their_mean_size": 16.7}, "B2GP-PLYP-D3(BJ) against ωB97M-V": {"on_each_member's_sign": {"agree": 4, "disagree": 0}, "on_each_pair's_order": {"agree": 5, "disagree": 0, "too_close_to_tell": 1}, "mean_difference": 0.227, "mean_absolute_difference_as_percent_of_the_mean_size": 8.9, "mean_absolute_difference_in_changes_between_members_as_percent_of_their_mean_size": 7.1}, "CCSD(T) against ωB97M-V": {"on_each_member's_sign": {"agree": 4, "disagree": 0}, "on_each_pair's_order": {"agree": 5, "disagree": 0, "too_close_to_tell": 1}, "mean_difference": 0.165, "mean_absolute_difference_as_percent_of_the_mean_size": 6.5, "mean_absolute_difference_in_changes_between_members_as_percent_of_their_mean_size": 21.7}}}]}